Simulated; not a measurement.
{"formula": "Bi6ZnO7(PO4)2", "space_group": "C2", "property": "point defect", "of": {"defect": "O vacancy", "site": ["O", "4c", 0.0327, 0.2333, 0.1595]}, "method": {"name": "HSE06 supercell at one k-point, with the atoms held where r²SCAN left them after a search in PBEsol, and corrected for its size", "program": "VASP 6.6.1, with our DFT code for the band gap and the permittivities, and pydefect 0.10.1 for the correction", "known_error": "Seven anion vacancies' levels were 0.5 eV from measured ones on average."}, "notes": ["In such a compound of Bi, HSE06's gap may be too wide as well as too narrow, and the levels' depths err with it.", "The remaining notes are on the crystal's structure and ground state.", "With spin–orbit coupling a gap in r²SCAN is usually too narrow, so it needn't be nearer the real one than the gap without."], "caution": "Some of these results are doubtful; see the notes after them.", "structure": {"cell": {"a": 15.232, "b": 5.456, "c": 17.123, "beta": 104.6}, "sites": [["Bi", "4c", 0.0219, 0, 0.4039], ["Bi", "4c", 0.0278, 0.543, 0.7444], ["Bi", "4c", 0.0709, 1.0072, 0.924], ["Bi", "4c", 0.0958, 0.5032, 0.0881], ["Bi", "4c", 0.1429, 0.0201, 0.244], ["Bi", "4c", 0.2083, 0.4855, 0.3904], ["Zn", "4c", 0.1893, 0.9761, 0.77], ["P", "4c", 0.1389, 0.4371, 0.5754], ["P", "4c", 0.2163, 0.4667, 0.8979], ["O", "2a", 0, 0.26, 0], ["O", "2a", 0, 0.7502, 0], ["O", "4c", 0.0229, 0.7373, 0.1612], ["O", "4c", 0.0327, 0.2333, 0.1595], ["O", "4c", 0.0516, 0.3837, 0.6044], ["O", "4c", 0.0688, 0.911, 0.7099], ["O", "4c", 0.0924, 0.7201, 0.3375], ["O", "4c", 0.0944, 0.2102, 0.3365], ["O", "4c", 0.1409, 0.2719, 0.5026], ["O", "4c", 0.1438, 0.7087, 0.5553], ["O", "4c", 0.1754, 0.6945, 0.8462], ["O", "4c", 0.176, 0.4502, 0.9706], ["O", "4c", 0.1808, 0.2386, 0.8438], ["O", "4c", 0.1795, -0.0239, 0.0835], ["O", "4c", 0.2063, 0.4034, 0.2646], ["O", "4c", 0.2222, 0.3598, 0.6449]], "relaxed_in": "r²SCAN", "starting_structure": "a calculated one from the Materials Project"}, "values": {"host_band_gap_eV": 4.06, "stable_charges": [2, 0], "further_charges_may_be_stable": true, "transition_levels": [{"charges": "+2/0", "above_valence_band_eV": 2.83, "below_conduction_band_eV": 1.23}]}, "ground_state": {"method": "r²SCAN", "program": "our DFT code", "energy_above_hull_meV_per_atom": 0, "magnetic_order": "none"}, "notes_on_the_results": {"notes": ["Charges from +2 to 0 were calculated, in a supercell of 144 atoms whose images lie 11.2 Å apart. There, at one mean-value k-point, away from Γ, VASP relaxed eight defect structures with PBEsol, and then, with r²SCAN, the best at each charge that the defect held. A relaxation stops, often at its first step in the second functional, once it is predicted to gain under 4 meV more in the first or 8 meV in the second, and that gain is counted. One that runs out of steps may have up to 50 meV left. The size correction (after Kumagai and Oba) uses a static permittivity of 20 to 38 by axis. Of three sites it is on the one that is lowest at a charge of +2, by 0.15 and 0.65 eV in PBEsol. Its other charges were started only there, and on another site its levels may differ. Of the 16 sites that O has, only three were calculated.", "VASP then ran HSE06 on three of the defect's structures and on the perfect cell, with the atoms held. Those are the states that were stable in r²SCAN or might become so, and the hybrid hasn't tested any other charge. The valence-band top is the perfect cell's highest level, moved by r²SCAN's step from its k-point to the true top, and the gap of 4.1 eV is HSE06's by our DFT code. These values leave out spin–orbit coupling, which narrows the ground state's gap by 0.39 eV.", "As the Fermi level rises through the gap, the defect's charge goes from +2 to 0. (+2/0) lies 2.83 eV above the valence-band top and 1.23 eV below the conduction-band bottom. It takes more than one electron at once (negative U), and there the charge +1 lies 0.37 eV higher. No negative state was found to be stable in the gap.", "Counting from the valence-band top, the study from r²SCAN's energies, in the same gap, has (+2/0) at 2.83 eV.", "At a charge of +2, its 4 nearest Bi (at first 2.22 to 2.68 Å away) move by 0.1 to 0.4 Å outwards, and its nearest O (at first 2.65 Å away) moves about 0.25 Å inwards. At a charge of 0, its 4 nearest Bi (at first 2.22 to 2.68 Å away) move by up to 0.2 Å outwards and 0.3 Å inwards, and its nearest O (at first 2.65 Å away) moves by under 0.05 Å on average.", "No run was made at a negative charge, since the search stops where PBEsol shows no level of the defect's own for more electrons, so such a state isn't ruled out.", "The remaining notes are on the crystal's structure and ground state.", "The ground state's band edges weren't searched for again with spin–orbit coupling, so its gap with that may be too wide.", "Without spin–orbit coupling, a wide gap in r²SCAN of an oxide of Bi is typically within about 10% of the measured edge of absorption."]}, "run_times": {"this_property": ["Our DFT code, r²SCAN single point, 2 runs (48 atoms): 20 s (25 k-points) and 49 s (80 k-points) on 16 vCPUs (AMD EPYC).", "Our DFT code, HSE06 single point with band energies (48 atoms, 12 k-points, bands at 5 k-points): 7.1 min on 32 vCPUs (AMD EPYC).", "Our DFT code, r²SCAN single point with band energies (48 atoms, 36 k-points, bands at 4 k-points): 28 s on 16 vCPUs (AMD EPYC).", "Our DFT code, r²SCAN DFPT Γ-point phonons, permittivity and Born charges with their ground state (48 atoms, 25 k-points, further k-points of its own for the field's response): 9.5 min on 16 vCPUs (AMD EPYC).", "pydefect, finite-size charge corrections, 10 runs: 2 to 3 s each on 4 vCPUs, summing to 26 s.", "Its runs, timed or not, include those on the perfect crystal, and the semilocal search for the defect's structures."]}}